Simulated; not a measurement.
{"series": "B in place of the Si on the dangling bonds in a stack of HfSiO₄ on Si(001)", "what_changes": "the site", "about": "These values are gathered from the members' own records, and the series may have further members that aren't given here. A pair of members is compared in the methods that have both. The methods disagree on it if two put it in opposite orders, each by more than any stated margin, and it's otherwise too close to tell if one is within that margin. Signs are counted likewise. A percentage is null where the mean size is within the margin. Agreement between methods doesn't show that they're right.", "quantities": [{"quantity": "the energy that passivation takes up, in eV, with atoms exchanged with their elements and the Fermi level at mid-gap in Si", "methods_and_checks": ["Plane-wave PAW DFT, with waves that fade out about a cutoff of 510 eV and end at 561, the one k-point (¼, ¼, ¼) and 0.01 eV of Gaussian smearing. The meta-GGA r²SCAN and the screened hybrid HSE06 each relaxed all the atoms, at a fixed lattice. The learned potential PET-MAD proposed the forms. Each defect is in its lowest held charge, and a group such as OH is whole unless a note says otherwise. A layer's band edges are calculated apart, in the same functional on a k-mesh, and lined up by the potential at its inner atoms. They are the bulk material's, and lack a thin layer's confinement, though a monolayer's are those of the lone sheet. A crystal's have r²SCAN's shift from spin–orbit coupling, which nothing else has, and a glass's lie in the tails of its bands. Against 10 measured activation energies of H₂'s reaction with dangling bonds and of the H's loss, with zero-point terms, HSE06 was 0.35 eV off on average (16% of their size). That missed our marks, but beat predicting no change between like cases. The others' mean misses were: HISS 0.36 eV (17%), r²SCAN 0.39 eV (18%). At the Si and Ge of a channel, its barriers counted from H₂ in the gas were on average 0.33 eV too low (21%), and its energies to free an H atom 0.48 eV too high (18%). Some of the measured barriers count from H₂ dissolved in the oxide, which could move that first error by 0.1 eV (6%) either way. Those are all in Si, SiGe, SiC or SiO₂, and no other material's, passivant's or step's energy was checked. r²SCAN's anharmonic X–H stretches were on average 2.6% from 12 measured ones, some of them on free surfaces. That failed our check, as it did no better between like cases than predicting no change. Against 10 measured levels of dangling bonds at Si and SiC under SiO₂, HSE06 was 0.58 eV off on average (28% of the gap). That failed our check, as it did no better between like cases than predicting no change. On Si its +1/0 levels were on average 0.31 eV too low (28%), and its 0/−1 levels 0.13 eV too high (12%). On SiC those of a C adatom over a second-layer C, which may not be the measured centre, were 2.01 eV too high (62%). Against 46 measured levels of main-group defects in bulk crystals, placed in the middle of such stacks' channels, HSE06 gave a value for 43, and was 0.13 eV off on average (7% of the gap). That missed our marks, but beat predicting no change between like cases. Against 24 measured levels of transition metals placed likewise, HSE06 was 0.18 eV off on average (13% of the gap). That passed our check. Against 9 measured levels in insulators, which are less surely assigned, HSE06 gave a value for 7, and was 0.54 eV off on average (8% of the insulator's calculated gap), mostly too low. That missed our marks, but beat predicting no change between like cases. Against 36 measured valence offsets at insulators, HSE06 was 0.73 eV off on average (36% of their size), mostly too low. That missed our marks, but beat predicting no change between like cases. HSE06's isotropic hyperfine couplings were a median of 22% from 9 measured ones. That missed our marks, but beat predicting no change between like cases."], "members": [{"member": "a dangling bond on Si, backed by three Si, at H126, 0.6 Å into the Si from interface 2, the lower (001) face of Si under HfSiO₄", "HSE06": 0.45, "HISS": 0.53, "r²SCAN": 0.44}, {"member": "a dangling bond on Si, backed by two Si and one O, at H108, 0.7 Å into the Si from interface 1, the upper (001) face of Si under HfSiO₄", "note": "With the passivant: In HSE06's charge +2 and +1 every held start rebonded, so that the defect left the site at which it was made, or spread into the glass. A level to a charge that stayed includes that rearrangement, which needn't be undone when the carrier returns.", "HSE06": -0.46, "HISS": -0.42, "r²SCAN": -0.34}, {"member": "a dangling bond on Si, backed by two Si and one O, at H120, 0.6 Å into the Si from interface 2, the lower (001) face of Si under HfSiO₄", "note": "Bare: In r²SCAN charge −1 lies 1.27 eV lower, by its relaxation alone, once the defect has moved to a site nearby, which isn't counted here.", "HSE06": -0.44, "HISS": -0.39, "r²SCAN": -0.37}], "agreement": {"margin": 0.05, "all methods": {"on_each_member's_sign": {"agree": 3, "disagree": 0}, "on_each_pair's_order": {"agree": 2, "disagree": 0, "too_close_to_tell": 1}}, "HISS against HSE06": {"on_each_member's_sign": {"agree": 3, "disagree": 0}, "on_each_pair's_order": {"agree": 2, "disagree": 0, "too_close_to_tell": 1}, "mean_difference": 0.0567, "mean_absolute_difference_as_percent_of_the_mean_size": 12.6, "mean_absolute_difference_in_changes_between_members_as_percent_of_their_mean_size": 4.4}, "r²SCAN against HSE06": {"on_each_member's_sign": {"agree": 3, "disagree": 0}, "on_each_pair's_order": {"agree": 2, "disagree": 0, "too_close_to_tell": 1}, "mean_difference": 0.06, "mean_absolute_difference_as_percent_of_the_mean_size": 14.8, "mean_absolute_difference_in_changes_between_members_as_percent_of_their_mean_size": 14.3}}}]}